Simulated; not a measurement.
{"series": "Knocking atoms off bare amorphous InGaZnO₄, then modified (added HF: 7 in the cell, or 6.0 per nm²), along the normal", "what_changes": "the kicked atoms", "about": "These values are gathered from the members' own records, and the series may have further members that aren't given here. A pair of members is compared in the methods that have both. The methods disagree on it if two put it in opposite orders, each by more than any stated margin, and it's otherwise too close to tell if one is within that margin. Signs are counted likewise. A percentage is null where the mean size is within the margin. Agreement between methods doesn't show that they're right.", "quantities": [{"quantity": "the least kick that takes it off, in eV", "methods_and_checks": ["Molecular dynamics in r²SCAN in VASP, on few k-points, with each threshold found to within 3%. Where surfaces are compared, each has one site, chosen for its few bonds to the host, and beside a foreign atom if any is. It needn't be the easiest site. A group's atoms all get the same velocity, and the threshold for a recoil of just one of them could be quite different. A sample was searched again in other functionals. Three thresholds in r²SCAN were checked against electron-beam damage. A threshold's largest part is the energy to free an atom, which was checked by 24 elements' cohesive energies, without zero-point or spin–orbit terms. In r²SCAN those are a mean of 0.36 eV (6%) off, and the differences between elements 0.51 eV (25%), of which 94% have the right sign. The three thresholds meet the marks that were set beforehand, and those differences miss theirs, of 20%. Neither check has a surface of this sort, so it's unchecked."], "members": [{"member": "F from atom 90, with 2 bonds to In and Zn", "note": "Its own record lists doubts.", "r²SCAN": 6.01}, {"member": "GaF from atom 93, with 5 bonds to F, O and Zn", "note": "GaF₂(OH) leaves. Its own record lists doubts.", "r²SCAN": 20.8}, {"member": "In from atom 71, with 6 bonds to F and O", "note": "InF₂(OH) leaves. Its own record lists doubts.", "r²SCAN": 9.11}, {"member": "InF from atom 71, with 6 bonds to F, O and Zn", "note": "InF₂(OH) leaves. Its own record lists doubts.", "r²SCAN": 8.67}]}, {"quantity": "the frozen removal energy, in eV", "methods_and_checks": ["In VASP, on few k-points. The energy to take the kicked atoms far away with every atom frozen, theirs and the slab's, as single points on the r²SCAN structure. The slab and the free atoms are each neutral, and each the lowest that a few starting spins led to. The other methods start from r²SCAN's electronic states, and only rVV10 has long-range dispersion. Nothing relaxes, so it's more than a desorption energy. It can't be measured."], "members": [{"member": "F from atom 90, with 2 bonds to In and Zn", "note": "Its own record lists doubts.", "r²SCAN": 5.74, "r²SCAN+rVV10": 5.78, "PBEsol": 5.74, "RPBE": 5.2, "HSE06": 5.58}, {"member": "GaF from atom 93, with 5 bonds to F, O and Zn", "note": "Its own record lists doubts.", "r²SCAN": 9.78, "r²SCAN+rVV10": 10.12, "PBEsol": 9.36, "RPBE": 7.44, "HSE06": 9.67}, {"member": "In from atom 71, with 6 bonds to F and O", "note": "Its own record lists doubts.", "r²SCAN": 13.77, "r²SCAN+rVV10": 14.04, "PBEsol": 13.17, "RPBE": 11.27, "HSE06": 14.31}, {"member": "InF from atom 71, with 6 bonds to F, O and Zn", "note": "Its own record lists doubts.", "r²SCAN": 9.42, "r²SCAN+rVV10": 9.77, "PBEsol": 8.76, "RPBE": 6.88, "HSE06": 9.56}], "agreement": {"margin": 0.1, "all methods": {"on_each_member's_sign": {"agree": 4, "disagree": 0}, "on_each_pair's_order": {"agree": 6, "disagree": 0}}, "r²SCAN+rVV10 against r²SCAN": {"on_each_member's_sign": {"agree": 4, "disagree": 0}, "on_each_pair's_order": {"agree": 6, "disagree": 0}, "mean_difference": 0.25, "mean_absolute_difference_as_percent_of_the_mean_size": 2.6, "mean_absolute_difference_in_changes_between_members_as_percent_of_their_mean_size": 4.1}, "PBEsol against r²SCAN": {"on_each_member's_sign": {"agree": 4, "disagree": 0}, "on_each_pair's_order": {"agree": 6, "disagree": 0}, "mean_difference": -0.42, "mean_absolute_difference_as_percent_of_the_mean_size": 4.3, "mean_absolute_difference_in_changes_between_members_as_percent_of_their_mean_size": 8.8}, "RPBE against r²SCAN": {"on_each_member's_sign": {"agree": 4, "disagree": 0}, "on_each_pair's_order": {"agree": 6, "disagree": 0}, "mean_difference": -1.98, "mean_absolute_difference_as_percent_of_the_mean_size": 20.5, "mean_absolute_difference_in_changes_between_members_as_percent_of_their_mean_size": 25.2}, "HSE06 against r²SCAN": {"on_each_member's_sign": {"agree": 4, "disagree": 0}, "on_each_pair's_order": {"agree": 6, "disagree": 0}, "mean_difference": 0.103, "mean_absolute_difference_as_percent_of_the_mean_size": 2.5, "mean_absolute_difference_in_changes_between_members_as_percent_of_their_mean_size": 9.6}}}]}